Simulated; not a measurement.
{"step": "cyclo[C(CH2CH3)(SiH2)CHCHCHCH]* → cyclo[C(CH2CH3)(SiH)CHCHCHCH]* + H*", "face": "NiSi(010)", "about": "Part of a network of reactions for the thermal atomic layer deposition of NiSi on itself. The slab was cut from the crystal at rev-vdW-DF2's lattice (a = 5.156, b = 3.364, c = 5.600 Å), and is 6.7 Å thick, with its lowest 40% of atoms held and Ni and Si outermost. In rev-vdW-DF2 its surface energy is 16% above that of the lowest face that was tried, (111), at chemical potentials midway between those of the film's equilibria with its two neighbouring solids. In rev-vdW-DF2's tests of this slab with Cl, CO and an adatom, a finer k-mesh than the energies' moved an energy of adsorption by up to 0.01 eV (0.9%), a wider cell (where the site was the same) by 0.05 eV (3.9%), and more held layers by 0.03 eV (2.3%), where the percentages are of those energies' mean size. Large adsorbates in the wide cell also shift the top atoms sideways, by up to 0.5 Å, which those tests don't cover. ", "method": "Plane-wave PAW DFT in our DFT code. rev-vdW-DF2 made the structures and vibrations, from starts that learned potentials proposed, and r²SCAN+rVV10, optB88-vdW and RPBE are single points on those structures. optB88-vdW is close kin to rev-vdW-DF2, so their agreement shows little, and RPBE has no dispersion, so it binds large fragments too weakly. A star marks what is adsorbed. Each fragment is alone in its cell on a clean face, where a film that grows is crowded and rough. Energies are electronic, with no zero-point energy unless they say so. The slab is Ni40Si40, with its lowest 32 atoms held, in a cell of 1.16 nm² by 25 Å, with a dipole correction. Its k-mesh is 2×2 shifted for structures and 3×3 shifted for energies, which are extrapolated from a Gaussian smearing of 0.2 eV. Each energy had a search for lower electronic states. rev-vdW-DF2's also tested for a magnet, and the other methods have spin only where it found one. Wavenumbers are with the slab held still, so by the reduced mass the stretch of a bond to one of its atoms is too low, by up to about half where that atom is much the lighter. Reactants and products are each at their lowest found, and apart, from runs that aren't among those timed here. Atoms count as bonded within 1.22 times the sum of their covalent radii plus 0.1 Å, and hollows of different stacking aren't told apart.", "search": "The learned potential PET-MAD began 18 scans and 40 guesses with the bonds half made, and refined the lowest, which it also tried at 24 other places. Another learned potential climbed from 32 copies of the lowest tops. DFT tried 3 of the lowest paths, and a lower one may exist. Moves between sites and conformers are taken to be faster than the step. One calculator jumped between all these structures, which is the likely cause of any warning on its trajectory's energy.", "known_errors": ["Against 15 barriers of small molecules on Ru, Rh, Ir and NiAl, derived from measurements (three are those of functionals that match molecular beams, one of them RPBE), the mean absolute error was 0.41 eV (46% of the mean size) in rev-vdW-DF2, 0.50 (55%) in r²SCAN+rVV10, 0.35 (39%) in optB88-vdW and 0.16 (18%) in RPBE. On average rev-vdW-DF2 put the 7 from the gas 0.56 eV (77%) too low, the 5 splittings on the surface 0.29 eV (31%) too low and the 3 recombinations 0.28 eV (22%) too high. In rev-vdW-DF2, 29 differences between them of over 0.2 eV (0.87 on average) were 58% off, and 86% had the right sign. So rev-vdW-DF2 missed our pass mark (0.2 eV and 25%, with differences under 50% off and 85% right in sign). RPBE met it. Trends between faces are barely tested. No measured case had a halogen, a precursor or a large ligand, or was on Mo or a silicide.", "A random 162 steps were searched again on PET-MAD alone, about three times as hard and from another seed. In rev-vdW-DF2 its top was over 0.1 eV lower (about 14% of a typical barrier) in 24, and that much higher in 11. Only 10 of the lower ones were converged saddles that lead to the products, and those were at most 0.5 eV lower.", "As a test of the program alone, VASP made r²SCAN+rVV10 single points on the same structures for 1099 steps of smaller fragments without spin. Its barriers differed from our DFT code's by a mean 0.004 eV (0.6% of their mean size), and by at most 0.03."], "outcome": "The top is a saddle that was converged on DFT's forces, with a negative curvature along its mode. DFT relaxations from its two sides gave the structures before and after it. Those could stop at 0.05 eV/Å, so either may be a shelf and no true minimum.", "top_above_the_reactants_eV": {"rev-vdW-DF2": 0.31, "r²SCAN+rVV10": 0.27, "optB88-vdW": 0.3, "RPBE": 0.19, "range": "0.12 eV, 45% of their mean size (0.04 eV without RPBE)"}, "reaction_energy_eV": {"rev-vdW-DF2": -0.18, "r²SCAN+rVV10": -0.33, "optB88-vdW": -0.21, "RPBE": -0.27, "range": "0.15 eV, 61% of their mean size (0.15 eV without RPBE)", "signs": "agree"}, "rates": {"about": "By transition-state theory, at kT/h over the highest in free energy of the top and the two sides, with no tunnelling, diffusion or count of equivalent paths. Where two fragments meet, a constant is per site, and is to be multiplied by both coverages. The adsorbate's atoms vibrate harmonically on a rigid slab, with imaginary modes and those under 50 cm⁻¹ raised to that, which understates the entropy of what is loosely bound.", "°C": [200, 300, 400], "forward": {"rev-vdW-DF2_zero_point_change_to_the_top_eV": -0.05, "rev-vdW-DF2_prefactor_over_the_top_at_300_°C_per_s": "1.3e+13", "log10_rate_constant_per_s": {"rev-vdW-DF2": [10.3, 10.9, 11.2], "r²SCAN+rVV10": [10.8, 11.2, 11.6], "optB88-vdW": [10.5, 11.0, 11.4], "RPBE": [11.7, 12.0, 12.2], "range": [1.4, 1.1, 1.0], "range_without_RPBE": [0.5, 0.3, 0.4]}}, "backward": {"rev-vdW-DF2_zero_point_change_to_the_top_eV": -0.03, "rev-vdW-DF2_prefactor_over_the_top_at_300_°C_per_s": "8.9e+12", "log10_rate_constant_per_s": {"rev-vdW-DF2": [8.0, 8.9, 9.5], "r²SCAN+rVV10": [6.8, 7.9, 8.7], "optB88-vdW": [7.8, 8.8, 9.4], "RPBE": [8.3, 9.2, 9.8], "range": [1.5, 1.3, 1.1], "range_without_RPBE": [1.2, 1.0, 0.8]}}}, "in_rev-vdW-DF2": {"apart": {"cyclo[C(CH2CH3)(SiH2)CHCHCHCH]*": "Si to 2 Ni; H to 1 Ni; C to 1 Si (×2); C to 1 Ni (×2)", "cyclo[C(CH2CH3)(SiH)CHCHCHCH]*": "Si to 1 Ni and 2 Si; C to 1 Ni (×2); C to 1 Si (×2)", "H*": "H to 1 Si"}, "along_the_path": {"before": {"eV_against_the_top_on_the_structures_mesh": -0.15, "parting_Si9–H10_Å": 1.65, "bonded": "Si to 1 Ni and 1 Si; H to 1 Ni; C to 1 Si (×2); C to 1 Ni"}, "top": {"eV_against_the_top_on_the_structures_mesh": 0.0, "parting_Si9–H10_Å": 1.78, "bonded": "Si to 1 Ni and 2 Si; H to 1 Ni; C to 1 Si (×2); C to 1 Ni"}, "after": {"eV_against_the_top_on_the_structures_mesh": -0.14, "parting_Si9–H10_Å": 2.22, "bonded": "Si to 1 Ni and 2 Si; H to 2 Ni; C to 1 Si (×2); C to 1 Ni"}}, "at_the_top": {"bonds_to_the_slab_Å": {"Si9–Si(s)": [2.33, 2.83], "Si9–Ni(s)": [2.45], "H10–Ni(s)": [1.55], "C12–Si(s)": [1.93], "C14–Si(s)": [1.93], "C16–Ni(s)": [2.19]}, "own_bonds_Å": {"C1–C5": 1.53, "C5–C8": 1.56, "C8–Si9": 1.97, "Si9–H10": 1.78, "Si9–H11": 1.51, "C8–C12": 1.55, "C12–C14": 1.55, "C14–C16": 1.51, "C8–C18": 1.52, "C16–C18": 1.38}, "bader_charge_e": -1.2, "bader_charges_e": {"C1": 0.03, "C5": 0.05, "C8": -0.55, "Si9": 1.57, "C12": -0.6, "C14": -0.58, "C16": -0.13, "C18": -0.09}, "work_function_eV": {"clean": 5.01, "with_it": 4.21}, "d_band_centre_of_the_bonded_atoms_when_clean_eV": -1.77, "largest_move_of_a_slab_atom_Å": 0.31, "wavenumbers_cm-1": "352i 60 98 132 164 181 207 228 266 297 324 359 387 416 476 579 600 655 713 721 728 770 786 847 859 866 887 914 957 976 986 1018 1044 1065 1090 1120 1163 1204 1274 1283 1308 1358 1416 1442 1447 1452 1659 2060 2908 2947 2948 2950 2965 3011 3016 3063 3083", "structure_Å": "C1 0.00 0.00 4.81; H2 -1.05 -0.32 4.77; H3 0.62 -0.84 4.48; H4 0.25 0.20 5.86; C5 0.25 1.25 3.97; H6 -0.33 2.10 4.38; H7 1.31 1.54 4.06; C8 -0.07 1.13 2.45; Si9 0.57 2.81 1.65; H10 2.19 3.47 1.30; H11 0.61 3.77 2.80; C12 0.59 -0.11 1.79; H13 1.51 -0.41 2.32; C14 -0.46 -1.25 1.79; H15 -0.22 -2.10 2.45; C16 -1.75 -0.53 2.13; H17 -2.66 -1.06 2.41; C18 -1.54 0.82 2.28; H19 -2.32 1.52 2.63; Si(s) 1.23 0.54 0.09; Si(s) -0.96 3.45 0.00; Ni(s) 2.48 2.48 0.14; Si(s) -0.99 -1.72 0.00; Ni(s) -2.51 0.07 0.16"}}, "run_times": ["a search for a fragment's poses with the learned potential PET-MAD (99 atoms): 978 s on 16 vCPUs (Intel Xeon).", "a search for a step's saddles with the learned potential PET-MAD (99 atoms): 1,023 s on 16 vCPUs (AMD EPYC).", "rev-vdW-DF2 search for a saddle and its ends in our DFT code, with the learned potential PET-MAD choosing the steps (99 atoms): 1,684 s on 16 vCPUs (Intel Xeon).", "rev-vdW-DF2 relaxation of a slab in our DFT code (80 atoms): 40 s on 16 vCPUs (Intel Xeon).", "rev-vdW-DF2 single point on a slab in our DFT code, with a search for lower electronic states, 3 runs (80 to 99 atoms): 38 to 545 s each on 16 vCPUs (AMD EPYC, Intel Xeon).", "r²SCAN+rVV10 single point on a slab in our DFT code, with a search for lower electronic states, 2 runs (80 to 99 atoms): 365 to 477 s each on 16 vCPUs (Intel Xeon).", "optB88-vdW single point on a slab in our DFT code, with a search for lower electronic states, 2 runs (80 to 99 atoms): 35 to 110 s each on 16 vCPUs (AMD EPYC, Intel Xeon).", "RPBE single point on a slab in our DFT code, with a search for lower electronic states, 2 runs (80 to 99 atoms): 28 to 47 s each on 16 vCPUs (AMD EPYC).", "searches for saddles and their ends with a learned potential, and not DFT (99 atoms): 26 s on one shared H100.", "rev-vdW-DF2 force constants of an adsorbate by finite differences in our DFT code, 4 runs (99 atoms): 380 to 593 s each on 16 vCPUs (AMD EPYC)."]}